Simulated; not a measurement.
{"formula": "C16H10O5", "space_group": "Pc", "property": "effective masses", "method": {"name": "r²SCAN+rVV10 without spin–orbit coupling or phonons, as the bare bands' conductivity masses, averaged over each edge's carriers at 300 K", "program": "The DFT code and BoltzTraP2 26.3.1", "known_error": "We have no test on crystals of molecules or on bands as narrow as its electrons', whose masses depend strongly on the functional, and whose real carriers often hop as small polarons."}, "notes": ["A carrier's mass is the harmonic mean over directions.", "The distance to the next band is the least at one k-point, among the states within 0.1 eV of the edge.", "Values are capped at 50 mₑ. A heavier mass is only rough, and the interpolation's noise can make it far too light.", "Coordinates of k are in the reciprocal axes of the conventional cell.", "The remaining notes are on the crystal's structure and ground state.", "In a crystal of molecules, the gap in r²SCAN+rVV10 was typically 35 to 45% narrower than by G₀W₀ in our tests."], "values": {"electron_mass_mₑ": 3.4, "electron_masses_by_direction_mₑ": {"at 4° from a": 1.6, "along b": 6.0, "at 4° from the normal to the ab plane": 12}, "electron_density_of_states_mass_mₑ": 3.3, "effective_density_of_conduction_states_at_300_K_per_cm3": 1.5e+20, "conduction_bottom_at": "zone-boundary point k = (0, 0.5, 0)", "distance_to_the_next_conduction_band_eV": 0.0, "hole_mass_mₑ": 2.7, "hole_masses_by_direction_mₑ": {"along a": 1.2, "along b": 3.9, "normal to the ab plane": "over 50"}, "hole_density_of_states_mass_mₑ": 3.8, "effective_density_of_valence_states_at_300_K_per_cm3": 1.8e+20, "valence_top_at": "zone-boundary point k = (0.5, 0, 0)", "distance_to_the_next_valence_band_eV": 0.0}, "structure": {"cell": {"a": 4.232, "b": 6.433, "c": 22.244, "beta": 99.68}, "sites": [["C", "2a", 0, -0.0032, 0], ["C", "2a", 0.032, 0.4364, 0.7693], ["C", "2a", 0.0485, 0.2658, 0.9258], ["C", "2a", 0.0986, 0.0635, 0.9467], ["C", "2a", 0.1787, 0.2883, 0.8678], ["C", "2a", 0.2592, 0.0503, 0.4031], ["C", "2a", 0.3676, 0.1393, 0.1738], ["C", "2a", 0.4494, 0.3246, 0.1482], ["C", "2a", 0.5012, 0.0864, 0.2336], ["C", "2a", 0.6725, 0.4508, 0.1839], ["C", "2a", 0.7188, 0.2159, 0.2694], ["C", "2a", 0.8036, 0.3975, 0.2431], ["C", "2a", 0.7973, 0.3457, 0.0105], ["C", "2a", 0.8144, 0.3513, 0.6694], ["C", "2a", 0.846, 0.1412, 0.0315], ["C", "2a", 0.8984, 0.4112, 0.9571], ["H", "2a", 0.0418, 0.1607, 0.5168], ["H", "2a", 0.1965, 0.0339, 0.1479], ["H", "2a", 0.2805, 0.5109, 0.281], ["H", "2a", 0.3793, 0.3968, 0.8705], ["H", "2a", 0.3427, 0.3695, 0.1023], ["H", "2a", 0.4302, 0.0569, 0.7526], ["H", "2a", 0.6799, 0.4565, 0.0362], ["H", "2a", 0.8145, 0.176, 0.3162], ["H", "2a", 0.7623, 0.0933, 0.0728], ["H", "2a", 0.8571, 0.4314, 0.4404], ["O", "2a", 0.0204, 0.2869, 0.7205], ["O", "2a", 0.303, 0.0841, 0.8575], ["O", "2a", 0.3449, 0.2292, 0.4028], ["O", "2a", 0.7798, 0.2528, 0.6227], ["O", "2a", 0.9332, 0.3449, 0.8203]], "relaxed_in": "r²SCAN+rVV10", "starting_structure": "a measured one from the Crystallography Open Database"}, "ground_state": {"method": "r²SCAN+rVV10", "program": "dft", "energy_above_hull_meV_per_atom": 245, "magnetic_order": "none"}, "notes_on_the_results": {"notes": ["Holes, whose edge lies at the zone-boundary point k = (0.5, 0, 0): 1.19 mₑ along a, 3.88 along b and 2700 normal to the ab plane, with a harmonic mean of 2.74. Their density-of-states mass, with all bands and valleys, is 3.77 mₑ. Two bands meet at the edge, to within 5 meV.", "The remaining notes are on the crystal's structure and ground state.", "Its volume ends 7% smaller than in the measured structure from which it began. The calculation leaves out thermal and zero-point expansion."]}, "run_times": {"this_property": ["r²SCAN+rVV10 single point with band energies, 5 runs (62 atoms, 18 k-points): from 27 s (bands at 35 k-points) to 2.6 min (bands at 320 k-points) on 16 vCPUs, summing to 6.8 min.", "BoltzTraP2, band interpolation and Boltzmann transport (62 atoms, 9 bands, 237 irreducible k-points): 4 s on 4 vCPUs (Intel Xeon).", "Together these used 1.8 vCPU-hours."]}}